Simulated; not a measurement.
{"formula": "TlInGe2Cl8", "space_group": "P-1", "property": "Bader charges", "method": {"name": "r²SCAN+rVV10, with Bader's analysis of the density", "program": "our DFT code", "known_error": "In our tests on over 100 crystals, our DFT code's and VASP's mean charges of an element differed by 0.01 e in the median, and by about 0.3 e at most, in perchlorates, where our DFT code's match a calculation with all the electrons."}, "notes": ["A Bader charge is not an oxidation state: in a salt it's usually smaller, and in an alloy it also counts how the atoms share the space.", "Our own script averages the atoms' charges, and gives any maximum of the density on a bond between two like atoms of a non-metal or metalloid to those atoms.", "The values leave out spin–orbit coupling.", "The remaining notes are on the crystal's structure and ground state.", "Without spin–orbit coupling, the gap in r²SCAN+rVV10 of a halide of Tl or Pb is typically about 10% too narrow."], "caution": "The crystal's structure or ground state is in some doubt; see the notes after the results.", "values": {"mean_charges_e": {"Tl": 0.76, "In": 1.72, "Ge": 1.15, "Cl": -0.6}, "mean_basin_volumes_Å3": {"Tl": 31.1, "In": 14.2, "Ge": 21.6, "Cl": 29.6}}, "structure": {"cell": {"a": 6.108, "b": 6.627, "c": 8.761, "alpha": 75.77, "beta": 78.08, "gamma": 100.36}, "sites": [["Tl", "1a", 0, 0, 0], ["In", "1b", 0, 0, 0.5], ["Ge", "2i", 0.658, 0.4524, 0.2089], ["Cl", "2i", 0.1321, 0.7923, 0.3302], ["Cl", "2i", 0.014, 0.7022, 0.7599], ["Cl", "2i", 0.4157, 0.2379, 0.4647], ["Cl", "2i", 0.5575, 0.2355, 0.0586]], "relaxed_in": "r²SCAN+rVV10", "starting_structure": "a calculated one from the Alexandria database"}, "ground_state": {"method": "r²SCAN+rVV10", "program": "our DFT code", "energy_above_hull_meV_per_atom": 64, "magnetic_order": "none"}, "notes_on_the_results": {"notes": ["The remaining notes are on the crystal's structure and ground state.", "The crystal's relaxation moved far from the starting structure."]}, "run_times": {"this_property": ["Our DFT code, r²SCAN+rVV10 single point with Bader charges (12 atoms, 140 k-points): 22 s on 16 vCPUs (Intel Xeon)."]}}